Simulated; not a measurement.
{"formula": "LaTiSbO6", "space_group": "P312", "property": "band gap under pressure", "method": {"name": "r²SCAN, from cells of slightly less and more volume with the shape and atoms relaxed, at 0 K", "program": "dft", "known_error": "In our tests of r²SCAN on nine mostly stiff crystals without moments, the gap's dE/d ln V was on average 1.0 eV from the measured one and its dE/dP 7 meV per GPa, though a soft crystal's error per GPa can be many times that."}, "notes": ["The slopes leave out spin–orbit coupling, which can change them.", "The remaining notes are on the crystal's structure and ground state.", "In a wide-gap oxide of Ti, V, Nb, Ta, Mo or W, the gap in r²SCAN is typically 0 to 15% below the measured edge of absorption, by our tests."], "caution": "The crystal's structure or ground state is in some doubt; see the notes after the results.", "structure": {"cell": {"a": 5.225, "c": 5.187}, "sites": [["La", "1a", 0, 0, 0], ["Ti", "1d", "1/3", "2/3", 0.5], ["Sb", "1f", "2/3", "1/3", 0.5], ["O", "6l", 0.0019, 0.3754, 0.289]], "relaxed_in": "r²SCAN", "starting_structure": "a calculated one from the Materials Project"}, "values": {"gap_slope_with_pressure_meV_per_GPa": 19.1, "gap_slope_with_log_volume_eV": -2.67, "least_direct_gap_slope_with_log_volume_eV": -1.65, "hydrostatic_bulk_modulus_GPa": 140}, "ground_state": {"method": "r²SCAN", "program": "dft", "energy_above_hull_meV_per_atom": 8, "band_gap_eV": 3.47, "band_gap_with_spin_orbit_eV": 3.47, "magnetic_order": "none"}, "notes_on_the_results": {"notes": ["With 2% less and more volume (steps of 0.02 in ln V), and the shape and atoms relaxed, the pressure changes by +2.90 and −2.69 GPa, which is a bulk modulus of 140 GPa. Each 1% of volume changes a by 0.22% and c by 0.57%.", "The r²SCAN gap changes by +53 meV when squeezed and by −54 meV when stretched, so dE/d ln V is −2.67 eV and dE/dP is 19.1 meV per GPa.", "The least direct gap changes by +33 meV when squeezed and by −33 meV when stretched, so its dE/d ln V is −1.65 eV and its dE/dP is 11.8 meV per GPa.", "The remaining notes are on the crystal's structure and ground state.", "The crystal lies 8 meV per atom above another structure of this formula, one built by analogy with a form of LaTiTaO₆, in space group Pna2_1."]}, "run_times": {"this_property": ["r²SCAN relaxation in a fixed cell, 5 runs (9 atoms, 7×7×7 k-mesh): from 5 s (1 step) to 12 s (3 steps) on 16 vCPUs (AMD EPYC), summing to 44 s.", "r²SCAN single point with band energies, 3 runs (9 atoms): from 10 s (96 k-points, bands at 36 k-points) to 10 s (81 k-points, bands at 40 k-points) on 4 vCPUs (AMD EPYC), summing to 30 s.", "Together these used 14 vCPU-minutes."]}}